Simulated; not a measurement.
{"formula": "Na4Ag3BaF12", "space_group": "Im-3", "property": "relaxed structure and formation energy", "method": {"name": "r²SCAN", "program": "dft", "known_error": "On oxides and halides in our tests, it missed measured formation enthalpies by 0.07 eV per atom and volumes by 1% on average. Its competing phases and elements may have used any of our builds. Put on one zero, their energies agreed within 0.13 meV per atom in nine of ten, but about one magnetic run in fifty ended in another state."}, "notes": ["A learned potential took the relaxation's first steps, and DFT finished it. No distortion of lower symmetry was looked for, except any that an order of spins or orbitals brings, so the crystal may be unstable against one.", "The hull is built from a list of measured and predicted phases of these elements, in the same method. Most of those were relaxed by a learned potential and then loosely by DFT, which in a few left the potential's cell as it was.", "In our tests the cohesive energies of 22 transition metals missed by 0.4 eV per atom on average, and a compound carries its elements' errors in proportion.", "The formation energy is relative to bcc Na, fcc Ag, bcc Ba and F₂ molecules.", "Our list of phases has no other structure of this formula, so none was compared.", "r²SCAN can choose the wrong magnetic order, or give one to a crystal that really has none."], "caution": "Some of these results are doubtful; see the notes after them.", "values": {"formation_energy_eV_per_atom": -2.429, "energy_above_hull_meV_per_atom": 0, "cohesive_energy_eV_per_atom": 3.7, "band_gap_eV": 1.38, "gap_is_direct": false, "least_direct_gap_eV": 2.22, "density_g_per_cm3": 4.64, "volume_Å3_per_atom": 13.97, "magnetic_order": "ferromagnetic", "kind_of_order_is_decided_in_this_method": false, "net_moment_μB_per_formula_unit": 3.0, "dimensions_of_bonding": 3, "is_polar": false, "nearest_neighbours_Å": {"Ag–F": 2.09, "Na–F": 2.22, "Ba–F": 2.87}, "neighbours": {"Na": "6 F at 2.22 Å [NaF₆ octahedron]", "Ag": "4 F at 2.09 Å [AgF₄ square, angles 81 to 99°]", "Ba": "12 F at 2.87 Å [BaF₁₂ icosahedron]", "F": "1 Ag at 2.09 Å, 2 Na at 2.22 Å and 1 Ba at 2.87 Å"}, "shortest_distances_of_other_pairs_Å": {"Na–Ag": 3.57, "Na–Ba": 3.57}, "lowest_mixture_of_other_formulas": [{"formula": "Na2AgF4", "space_group": "P2_1/c", "share_of_atoms": 0.7, "formation_energy_eV_per_atom": -2.275, "structure_is_from": "the Materials Project"}, {"formula": "BaAgF4", "space_group": "I4/mcm", "share_of_atoms": 0.3, "formation_energy_eV_per_atom": -2.764, "structure_is_from": "OQMD"}], "energy_above_that_mixture_meV_per_atom": -7}, "structure": {"cell": {"a": 8.236}, "sites": [["Na", "8c", 0.25, 0.25, 0.25], ["Ag", "6b", 0, 0.5, 0.5], ["Ba", "2a", 0, 0, 0], ["F", "24g", 0, 0.1655, 0.3071]], "relaxed_in": "r²SCAN", "before_relaxation": {"source": "a calculated one from the Alexandria database", "space_group": "Im-3", "cell": {"a": 8.423}, "sites": [["Na", "8c", 0.25, 0.25, 0.25], ["Ag", "6b", 0, 0.5, 0.5], ["Ba", "2a", 0, 0, 0], ["F", "24g", 0, 0.1632, 0.3065]]}}, "notes_on_the_results": {"notes": ["The lowest orders that were compared lie within 1 meV per magnetic atom of each other, so in this method the crystal would order only below about 10 K, if at all, unless other pairs of spins couple more strongly.", "Through its 6 F, Na shares faces with 2 Ba, and corners with 6 Na (Na–F–Na 136°) and 6 Ag. Through its 4 F, Ag shares edges with 2 Ba, and corners with 8 Na. Through its 12 F, Ba shares faces with 8 Na, and edges with 6 Ag.", "The relaxed crystal is itself among the listed phases, one from Alexandria.", "The magnetic order is undecided, since the lowest states are too close to rank with confidence.", "The band gap runs from the top of the valence bands at N in the majority spin to the bottom of the conduction bands at N in the other. The least direct gap within one spin lies at Γ.", "Without a U, the gap in r²SCAN of a compound with moments on an open d shell can be several times too narrow."]}, "run_times": {"relaxation_and_ground_state": ["The learned potential PET-MAD, first guess at the structure, which DFT may not use (20 atoms): 11 s on 4 vCPUs (AMD EPYC).", "r²SCAN single point, 7 runs: from 11 s (20 atoms, 3×3×3 k-mesh, light settings) to 52 s (40 atoms, 16 k-points, spin-polarised, light settings) on 4 vCPUs (Intel Xeon), summing to 3.0 min.", "r²SCAN single point, 3 runs (spin-polarised): from 20 s (20 atoms, 6×6×6 k-mesh) to 24 s (40 atoms, 108 k-points) on 16 vCPUs, summing to 65 s.", "r²SCAN relaxation (20 atoms, 32 k-points, spin-polarised, 6 steps): 11 s on 16 vCPUs (Intel Xeon).", "r²SCAN single point with band energies, 2 runs (20 atoms, 6×6×6 k-mesh, spin-polarised): 13 s (bands at 21 k-points) and 16 s (bands at 22 k-points) on 16 vCPUs (Intel Xeon).", "Together these used 41 vCPU-minutes."]}}